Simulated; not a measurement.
{"formula": "NiRh2Al3", "space_group": "P4/mmm", "property": "electric field gradients and quadrupole couplings", "method": {"name": "r²SCAN", "program": "our DFT code", "known_error": "In our tests on 74 crystals, 83 quadrupole couplings of various elements lay typically 10% from the measured ones, and within 25% four times in five, though small ones can be far off."}, "notes": ["The gradients are for atoms at rest. Vzz is the tensor's principal value of largest size. A coupling is the size of eQVzz/h, for the isotope's tabulated quadrupole moment Q (Stone, IAEA, INDC(NDS)-0833, 2021). A site's number counts its element's sites in the structure's order.", "The gradient at Ni is less sure than the known error says. In our repeats of gradients over 0.3 × 10²¹ V/m² that passed our other checks, our DFT code's and VASP's sizes differed by over a quarter at 17 of 48 sites of Ni and 12 of 44 of Ir, against 4% of all others."], "caution": "Some of these results are doubtful; see the notes after them.", "values": {"sites": {"Ni": {"Vzz_1e21_V_per_m2": 0.77, "asymmetry": 0.0, "isotope": "61Ni", "quadrupole_coupling_size_MHz": 3.03, "highest_NQR_line_MHz": 1.52}, "Rh": {"Vzz_1e21_V_per_m2": 1.32, "asymmetry": 0.0}, "Al1": {"Vzz_1e21_V_per_m2": -0.06, "asymmetry": 0.0, "Vzz_axis": "along c", "isotope": "27Al", "quadrupole_coupling_size_MHz": 0.197, "highest_NQR_line_MHz": 0.059}, "Al2": {"Vzz_1e21_V_per_m2": -0.2, "asymmetry": 0.0, "Vzz_axis": "along c (towards a neighbouring Al)", "isotope": "27Al", "quadrupole_coupling_size_MHz": 0.713, "highest_NQR_line_MHz": 0.214}}}, "structure": {"cell": {"a": 2.96, "c": 8.731}, "sites": [["Ni", "1a", 0, 0, 0], ["Rh", "2g", 0, 0, 0.3281], ["Al", "1d", 0.5, 0.5, 0.5], ["Al", "2h", 0.5, 0.5, 0.1564]], "relaxed_in": "r²SCAN", "starting_structure": "a calculated one from the Alexandria database"}, "ground_state": {"method": "r²SCAN", "program": "our DFT code", "energy_above_hull_meV_per_atom": 18, "magnetic_order": "none"}, "notes_on_the_results": {"notes": ["By Löwdin's projections, Al1's p orbital along the axis of Vzz holds 0.72 electrons, and the two across it 0.72 each on average; Al2's p orbital along the axis of Vzz holds 0.78 electrons, and the two across it 0.78 each on average. These counts move charge from anions to cations, so they compare only between sites with like neighbours, and to about 0.03 electron. In our tests an imbalance of under 0.2 electron followed the gradient poorly.", "At Ni and Rh, a coarser mesh of k-points may change the gradient by up to a quarter, or by 0.04 × 10²¹ V/m² where it is small."]}, "run_times": {"this_property": ["Our DFT code, r²SCAN single point with electric field gradients (6 atoms, 5,292 k-points): 10 s on 16 vCPUs (AMD EPYC).", "Our DFT code, r²SCAN single point with electric field gradients (6 atoms, 2,250 k-points): 16 s on 4 vCPUs (AMD EPYC).", "Our DFT code, r²SCAN single point (6 atoms, 1,152 k-points): 13 s on 4 vCPUs (AMD EPYC).", "Together these used 4.6 vCPU-minutes."]}}